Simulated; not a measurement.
{"case": "Sb in place of As at the interface of AlAs on GaAs(001)", "method": "The results below are calculated by density functional theory, and not measured. Each follows the name of its functional. The learned potential PET-MAD relaxed 72 starting structures. From its lowest, r²SCAN in our DFT code (PAW, 500 eV, Gaussian smearing of 0.1 eV) relaxed 6 to 0.02 eV/Å on a shifted 3×3 k-mesh, and gave the listed sites' values on 5×5. The cell keeps the clean superlattice's size. HSE06, also in our DFT code, ran on the whole cell at r²SCAN's structures. Its value is its difference from r²SCAN on 2×2, added to r²SCAN's. Taking that on 2×2 with another shift instead moves the energies and shifts that are given by up to 0.01 eV. Band edges are the bulk crystal's in the same functional, placed in the cell by the potential at its atoms. For the lower density, only each region's lowest site, and any undistorted rival of a distorted one, were relaxed again by r²SCAN in a wider cell, with spin where they had it and values on 3×3. The meshes leave a change of under about 0.03 eV between the densities unresolved. A site has spin only where a moment is given. Nothing has spin–orbit coupling.", "check_against_measurements": "Eight partition energies, of B, P and As between Si or Ge and SiGe and of Be and Zn at junctions on GaAs and InP, were compared with values worked out from measured concentrations, after scaling to the measured alloy where that differed. r²SCAN had the preferred side right in all eight and missed them by 0.05 eV (root mean square), and HSE06 by 0.07 eV, against 0.12 eV for guessing no preference. Arsenic was tested only against Ge, and the values on Si are means over two ordered alloys, of which that with 25% Ge gave P no preference. No measurement tested the segregation energies to the interface itself, the shifts, the offsets, any interstitial, any other dopant or host, or any other sort of junction.", "numerical_checks": "In 13 cases at such junctions, r²SCAN single points in VASP came within 0.02 eV of our DFT code's for one segregation energy each and any shift, and a finer k-mesh moved those by up to 0.02 eV. A longer search found no lower site for that energy. In eight more, with Li, Na, Cu, Br, Tl, Pb, Sc and Cd, r²SCAN in VASP came within 0.03 eV.", "limits": "This is one ordered interface at 0 K, with one dopant atom in each cell. It has no steps, dislocations, vacancies, clusters or second phases, which can dominate a real sample, and nothing tests whether so much of the dopant would dissolve.", "interface": "Calculated figures here are r²SCAN's, unless another method is named. The cell is a coherent (001) superlattice of 28 Å of GaAs and 28 Å of AlAs, in the zinc-blende structure, at r²SCAN's lattice constant of GaAs (a = 5.667 Å). The AlAs is compressed by 0.2% in the plane. The two crystals share a plane of As at each interface, which is counted with the crystal below it. The atoms and the period were relaxed in r²SCAN from the ideal lattice's sites. No intermixed or stepped interface was tried, and there are no dislocations.", "definitions": "The segregation energy is that of the cell with Sb on the lowest site found at the interface, less that with it on the lowest found in one side's interior, both in place of As. It is negative where the dopant prefers the interface, which reaches from about 3.6 Å under the boundary to 3.6 Å over it. The boundary is the height at which GaAs, below, meets AlAs. The energies in sites count from that lowest site at the interface. Every cell is neutral and has one dopant, so in an interior too the dopants form a sheet. Its carriers can pass to the other side, 1 to 2 nm away, so that reference isn't a bulk crystal's at a set Fermi level. The shift is the rise that the dopant gives to the bands of AlAs against those of GaAs, from the electrostatic potential at each side's deep atoms, followed along its slope to the boundary. Only one of the cell's two interfaces is doped. An offset is the edge of AlAs less that of GaAs. It wasn't tried in place of Ga or Al or as an interstitial, where it may lie lower.", "dopant_density_in_1e14_per_cm2": 1.56, "segregation_energy_eV": {"from the interior of GaAs": {"r2SCAN": 0.0, "HSE06": 0.0}, "from the interior of AlAs": {"r2SCAN": -0.31, "HSE06": -0.27}}, "band_offset_shift_eV": {"r2SCAN": 0.0, "HSE06": 0.0}, "lowest_site_at_the_interface": {"relaxed_in": "r2SCAN", "place": "the third atomic layer of GaAs", "sort": "in place of As", "height_over_the_boundary_A": -2.8, "neighbours": "4 Ga at 2.58 Å", "replaces_atom": 69}, "partition_energy_eV": {"inside AlAs less inside GaAs": {"r2SCAN": 0.31, "HSE06": 0.27}}, "band_offsets_eV": {"r2SCAN": {"clean": {"valence": -0.5, "conduction": 0.34}, "doped": {"valence": -0.5, "conduction": 0.34}}, "HSE06": {"clean": {"valence": -0.5, "conduction": 0.22}, "doped": {"valence": -0.5, "conduction": 0.22}}}, "at_a_lower_density_in_r2SCAN": {"dopant_density_in_1e14_per_cm2": 0.78, "segregation_energy_eV": {"from the interior of GaAs": 0.0, "from the interior of AlAs": -0.31}, "band_offset_shift_eV": 0.0, "neighbours_at_the_interface": "4 Ga at 2.59 Å"}, "sites": [{"relaxed_in": "r2SCAN", "place": "the interior of GaAs", "sort": "in place of As", "height_over_the_boundary_A": -14.2, "neighbours": "4 Ga at 2.58 Å", "replaces_atom": 37, "counts_as_the_interface": false, "energy_eV": {"r2SCAN": 0.0, "HSE06": 0.0}}, {"relaxed_in": "r2SCAN", "place": "the seventh atomic layer of GaAs", "sort": "in place of As", "height_over_the_boundary_A": -8.5, "neighbours": "4 Ga at 2.58 Å", "replaces_atom": 53, "counts_as_the_interface": false, "energy_eV": {"r2SCAN": 0.0}}, {"relaxed_in": "r2SCAN", "place": "the third atomic layer of GaAs", "sort": "in place of As", "height_over_the_boundary_A": -2.8, "neighbours": "4 Ga at 2.58 Å", "replaces_atom": 69, "counts_as_the_interface": true, "energy_eV": {"r2SCAN": 0.0, "HSE06": 0.0}, "band_offset_shift_eV": {"r2SCAN": 0.0, "HSE06": 0.0}}, {"relaxed_in": "r2SCAN", "place": "the first atomic layer of GaAs", "sort": "in place of As", "height_over_the_boundary_A": 0.0, "neighbours": "2 Ga at 2.58 Å and 2 Al at 2.59 Å", "replaces_atom": 77, "counts_as_the_interface": true, "energy_eV": {"r2SCAN": 0.16}, "band_offset_shift_eV": {"r2SCAN": -0.02}}, {"relaxed_in": "r2SCAN", "place": "the second atomic layer of AlAs", "sort": "in place of As", "height_over_the_boundary_A": 2.8, "neighbours": "4 Al at 2.59 to 2.60 Å", "replaces_atom": 85, "counts_as_the_interface": true, "energy_eV": {"r2SCAN": 0.31}, "band_offset_shift_eV": {"r2SCAN": 0.0}}, {"relaxed_in": "r2SCAN", "place": "the interior of AlAs", "sort": "in place of As", "height_over_the_boundary_A": 14.2, "neighbours": "4 Al at 2.59 Å", "replaces_atom": 117, "counts_as_the_interface": false, "energy_eV": {"r2SCAN": 0.31, "HSE06": 0.27}}], "change_in_an_electrons_potential_energy": {"about": "In r²SCAN, with the dopant on that lowest site: the median over the other atoms in slices of 4 Å, against the deep atoms of GaAs.", "height_over_the_boundary_A": [-25, -22, -18, -14, -10, -6, -2, 1, 6, 10, 14, 18, 22, 26, 28], "eV": [0.0, 0.0, 0.0, 0.0, 0.0, -0.01, 0.0, -0.01, 0.0, 0.0, 0.0, 0.0, 0.0, 0.0, 0.0]}, "structures": {"about": "Cartesian positions in Å, both relaxed in r²SCAN. The doped one has the lowest site at the interface, and began from PET-MAD's relaxed structure. Atoms count from 1.", "cell": [[8.0147, 0.0, 0.0], [0.0, 8.0147, 0.0], [0.0, 0.0, 56.7718]], "boundary_z": 27.62, "clean": ["Ga -0.001 -0.002 0.704", "Ga -0.001 4.006 0.704", "Ga 4.006 -0.002 0.704", "Ga 4.007 4.006 0.704", "As 2.003 -0.002 2.121", "As 2.003 4.005 2.121", "As 6.010 -0.002 2.120", "As 6.010 4.005 2.121", "Ga 2.002 2.001 3.537", "Ga 2.002 6.009 3.536", "Ga 6.009 2.002 3.537", "Ga 6.010 6.009 3.536", "As -0.002 2.002 4.952", "As -0.002 6.009 4.953", "As 4.005 2.003 4.953", "As 4.006 6.010 4.952", "Ga -0.002 -0.002 6.369", "Ga -0.003 4.005 6.369", "Ga 4.004 -0.001 6.369", "Ga 4.004 4.007 6.369", "As 2.001 0.000 7.786", "As 2.001 4.007 7.786", "As 6.008 0.000 7.785", "As 6.008 4.008 7.785", "Ga 1.999 2.004 9.203", "Ga 2.000 6.011 9.202", "Ga 6.006 2.004 9.202", "Ga 6.007 6.011 9.202", "As -0.005 2.006 10.618", "As -0.004 6.013 10.618", "As 4.003 2.006 10.619", "As 4.004 6.014 10.618", "Ga -0.006 0.002 12.034", "Ga -0.006 4.010 12.035", "Ga 4.001 0.003 12.035", "Ga 4.001 4.011 12.035", "As 1.997 0.006 13.452", "As 1.998 4.013 13.452", "As 6.005 0.006 13.451", "As 6.005 4.013 13.451", "Ga 1.996 2.009 14.869", "Ga 1.997 6.017 14.868", "Ga 6.003 2.010 14.867", "Ga 6.005 6.017 14.868", "As -0.009 2.012 16.284", "As -0.007 6.018 16.284", "As 4.000 2.010 16.284", "As 4.001 6.019 16.284", "Ga -0.007 0.007 17.700", "Ga -0.007 4.015 17.701", "Ga 4.000 0.007 17.702", "Ga 4.000 4.014 17.700", "As 1.996 0.008 19.118", "As 1.997 4.015 19.118", "As 6.005 0.008 19.117", "As 6.003 4.016 19.117", "Ga 1.999 2.011 20.534", "Ga 1.999 6.019 20.534", "Ga 6.005 2.012 20.533", "Ga 6.006 6.020 20.534", "As -0.005 2.010 21.950", "As -0.005 6.018 21.950", "As 4.003 2.010 21.950", "As 4.003 6.017 21.951", "Ga -0.002 0.006 23.367", "Ga -0.002 4.014 23.366", "Ga 4.005 0.006 23.367", "Ga 4.005 4.013 23.367", "As 2.002 0.004 24.782", "As 2.001 4.011 24.782", "As 6.009 0.003 24.782", "As 6.009 4.012 24.782", "Ga 2.006 2.007 26.199", "Ga 2.006 6.014 26.198", "Ga 6.014 2.007 26.198", "Ga 6.013 6.014 26.199", "As 0.002 2.005 27.621", "As 0.003 6.012 27.620", "As 4.010 2.005 27.621", "As 4.009 6.013 27.621", "Al 0.005 0.001 29.037", "Al 0.005 4.009 29.037", "Al 4.012 0.001 29.038", "Al 4.012 4.008 29.037", "As 2.008 -0.002 30.459", "As 2.008 4.005 30.459", "As 6.016 -0.002 30.459", "As 6.016 4.006 30.459", "Al 2.010 2.001 31.881", "Al 2.010 6.008 31.881", "Al 6.017 2.002 31.881", "Al 6.017 6.009 31.881", "As 0.006 2.000 33.304", "As 0.006 6.007 33.303", "As 4.014 1.999 33.304", "As 4.014 6.007 33.304", "Al 0.007 -0.004 34.725", "Al 0.006 4.004 34.726", "Al 4.014 -0.004 34.726", "Al 4.013 4.003 34.726", "As 2.010 -0.005 36.148", "As 2.010 4.002 36.148", "As 6.018 -0.005 36.148", "As 6.017 4.002 36.148", "Al 2.009 1.999 37.570", "Al 2.009 6.006 37.570", "Al 6.017 1.998 37.570", "Al 6.016 6.006 37.570", "As 0.005 1.999 38.992", "As 0.005 6.006 38.992", "As 4.013 1.999 38.992", "As 4.012 6.006 38.992", "Al 0.003 -0.005 40.415", "Al 0.003 4.003 40.414", "Al 4.011 -0.005 40.414", "Al 4.011 4.002 40.414", "As 2.007 -0.004 41.837", "As 2.007 4.003 41.836", "As 6.014 -0.004 41.837", "As 6.014 4.003 41.836", "Al 2.005 1.999 43.259", "Al 2.005 6.006 43.259", "Al 6.012 2.000 43.259", "Al 6.012 6.007 43.259", "As 0.001 2.001 44.681", "As 0.001 6.008 44.681", "As 4.009 2.000 44.681", "As 4.009 6.008 44.681", "Al -0.001 -0.003 46.103", "Al -0.001 4.005 46.103", "Al 4.007 -0.003 46.103", "Al 4.007 4.004 46.103", "As 2.002 -0.001 47.525", "As 2.003 4.005 47.525", "As 6.011 -0.002 47.526", "As 6.010 4.006 47.525", "Al 2.002 2.002 48.948", "Al 2.002 6.009 48.947", "Al 6.009 2.002 48.948", "Al 6.010 6.010 48.948", "As -0.002 2.003 50.370", "As -0.001 6.010 50.370", "As 4.006 2.003 50.370", "As 4.006 6.010 50.370", "Al -0.001 -0.001 51.793", "Al -0.001 4.007 51.792", "Al 4.006 -0.001 51.792", "Al 4.006 4.007 51.792", "As 2.002 -0.001 53.215", "As 2.002 4.007 53.215", "As 6.009 -0.001 53.215", "As 6.010 4.006 53.215", "Al 2.002 2.003 54.637", "Al 2.002 6.010 54.637", "Al 6.010 2.003 54.637", "Al 6.010 6.010 54.637", "As -0.002 2.002 56.054", "As -0.001 6.009 56.054", "As 4.006 2.002 56.054", "As 4.006 6.010 56.054"], "doped": ["Ga -0.002 0.007 0.693", "Ga -0.002 4.014 0.694", "Ga 4.005 0.007 0.693", "Ga 4.005 4.014 0.694", "As 2.001 0.007 2.107", "As 2.001 4.014 2.108", "As 6.009 0.007 2.108", "As 6.009 4.014 2.108", "Ga 2.000 2.011 3.521", "Ga 2.000 6.018 3.521", "Ga 6.008 2.011 3.521", "Ga 6.008 6.018 3.521", "As -0.003 2.011 4.935", "As -0.003 6.019 4.935", "As 4.004 2.011 4.935", "As 4.004 6.019 4.935", "Ga -0.004 0.008 6.350", "Ga -0.004 4.015 6.349", "Ga 4.003 0.008 6.350", "Ga 4.003 4.015 6.349", "As 2.000 0.008 7.765", "As 2.000 4.015 7.764", "As 6.007 0.008 7.764", "As 6.007 4.015 7.762", "Ga 1.999 2.012 9.179", "Ga 1.999 6.018 9.179", "Ga 6.006 2.013 9.177", "Ga 6.006 6.018 9.177", "As -0.006 2.013 10.592", "As -0.006 6.018 10.592", "As 4.004 2.013 10.592", "As 4.004 6.018 10.592", "Ga -0.008 0.008 12.004", "Ga -0.006 4.015 12.009", "Ga 4.004 0.008 12.004", "Ga 4.003 4.015 12.009", "As 1.998 0.008 13.413", "As 1.998 4.015 13.422", "As 6.006 0.008 13.422", "As 6.006 4.015 13.425", "Ga 1.998 2.007 14.831", "Ga 1.998 6.024 14.830", "Ga 6.005 2.010 14.839", "Ga 6.005 6.021 14.839", "As -0.001 2.007 16.249", "As -0.001 6.024 16.249", "As 3.997 2.006 16.249", "As 3.997 6.024 16.250", "Ga -0.005 0.008 17.673", "Ga 0.006 4.016 17.653", "Ga 4.002 0.008 17.674", "Ga 3.989 4.015 17.654", "As 1.998 0.007 19.095", "As 1.998 4.014 19.088", "As 6.006 0.007 19.090", "As 6.005 4.015 19.039", "Ga 1.999 2.012 20.511", "Ga 2.000 6.017 20.511", "Ga 6.007 2.039 20.473", "Ga 6.005 5.990 20.473", "As -0.024 2.032 21.908", "As -0.024 5.996 21.906", "As 4.023 2.031 21.906", "As 4.022 5.996 21.908", "Ga -0.095 0.005 23.277", "Ga -0.009 4.014 23.366", "Ga 4.092 0.008 23.279", "Ga 4.007 4.013 23.366", "Sb 1.998 0.008 24.784", "As 1.999 4.010 24.794", "As 6.007 0.005 24.782", "As 6.006 4.013 24.788", "Ga 2.002 2.095 26.299", "Ga 2.004 5.930 26.290", "Ga 6.011 2.013 26.209", "Ga 6.006 6.013 26.212", "As -0.024 2.028 27.675", "As -0.022 6.000 27.669", "As 4.029 2.027 27.673", "As 4.025 5.997 27.675", "Al -0.003 0.003 29.069", "Al -0.026 4.017 29.104", "Al 4.008 0.006 29.070", "Al 4.032 4.011 29.107", "As 2.002 0.006 30.490", "As 2.002 4.013 30.496", "As 6.009 0.005 30.497", "As 6.010 4.013 30.543", "Al 2.004 2.008 31.917", "Al 2.005 6.018 31.917", "Al 6.010 1.998 31.936", "Al 6.010 6.027 31.936", "As 0.005 2.005 33.345", "As 0.005 6.020 33.345", "As 4.002 2.005 33.346", "As 4.003 6.021 33.346", "Al 0.005 0.005 34.768", "Al 0.002 4.013 34.760", "Al 4.004 0.005 34.769", "Al 4.007 4.013 34.761", "As 2.004 0.006 36.190", "As 2.004 4.013 36.182", "As 6.012 0.006 36.182", "As 6.012 4.013 36.179", "Al 2.004 2.011 37.604", "Al 2.004 6.015 37.604", "Al 6.012 2.010 37.600", "Al 6.012 6.016 37.600", "As 0.000 2.010 39.022", "As 0.000 6.016 39.021", "As 4.009 2.010 39.021", "As 4.009 6.016 39.021", "Al 0.000 0.005 40.440", "Al 0.000 4.013 40.441", "Al 4.008 0.005 40.439", "Al 4.009 4.013 40.441", "As 2.004 0.005 41.858", "As 2.004 4.013 41.859", "As 6.011 0.005 41.859", "As 6.012 4.013 41.861", "Al 2.004 2.009 43.278", "Al 2.004 6.017 43.278", "Al 6.011 2.009 43.279", "Al 6.011 6.017 43.279", "As 0.000 2.009 44.697", "As 0.000 6.017 44.698", "As 4.007 2.009 44.698", "As 4.007 6.017 44.698", "Al 0.000 0.006 46.117", "Al 0.000 4.013 46.117", "Al 4.007 0.006 46.117", "Al 4.007 4.013 46.117", "As 2.003 0.006 47.536", "As 2.003 4.013 47.536", "As 6.011 0.006 47.536", "As 6.011 4.013 47.536", "Al 2.003 2.009 48.955", "Al 2.003 6.017 48.955", "Al 6.010 2.009 48.955", "Al 6.010 6.017 48.955", "As -0.001 2.010 50.374", "As -0.001 6.017 50.374", "As 4.007 2.010 50.374", "As 4.007 6.017 50.374", "Al -0.001 0.006 51.793", "Al -0.001 4.013 51.793", "Al 4.006 0.006 51.793", "Al 4.006 4.013 51.793", "As 2.002 0.006 53.213", "As 2.002 4.014 53.213", "As 6.010 0.006 53.213", "As 6.010 4.014 53.213", "Al 2.002 2.010 54.632", "Al 2.002 6.017 54.632", "Al 6.009 2.010 54.632", "Al 6.009 6.017 54.632", "As -0.002 2.010 56.046", "As -0.002 6.018 56.046", "As 4.006 2.010 56.046", "As 4.006 6.018 56.046"]}, "run_times": ["r²SCAN relaxation in our DFT code, 7 runs (160 atoms): 205 to 332 s each on 16 vCPUs (AMD EPYC).", "search of the dopant's sites with the learned potential PET-MAD (160 atoms): 195 s on 16 vCPUs (AMD EPYC).", "r²SCAN single point in our DFT code (160 atoms): 236 s on 60 vCPUs (Intel Xeon).", "r²SCAN single point in our DFT code, 14 runs (160 atoms): 69 to 457 s each on 16 vCPUs (AMD EPYC).", "HSE06 single point in our DFT code (160 atoms): 223 s on 60 vCPUs (Intel Xeon).", "HSE06 single point in our DFT code, 7 runs (160 atoms): 131 to 196 s each on 32 vCPUs (AMD EPYC).", "r²SCAN relaxation in our DFT code, 4 runs (320 atoms): 137 to 374 s each on 32 vCPUs (AMD EPYC).", "r²SCAN single point in our DFT code, 4 runs (320 atoms): 230 to 517 s each on 32 vCPUs (AMD EPYC).", "r²SCAN band edges of a bulk crystal in our DFT code, 4 runs (2 atoms): 2 to 7 s each on 16 vCPUs (AMD EPYC).", "HSE06 band edges of a bulk crystal in our DFT code, 2 runs (2 atoms): 8 to 9 s each on 16 vCPUs (AMD EPYC)."]}